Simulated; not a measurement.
{"property": "hyperfine couplings of a paramagnetic defect, as ESR and ENDOR would see them", "host": "4H-SiC", "formula": "SiC", "defect": "Ga on a site of Si next to an interstitial F", "symbol": "Ga_Si–F_i", "charge": -1, "spin_S": "1/2", "lies_on": "the hexagonal site of Si", "method": "Every coupling is calculated by DFT, and not measured, in the plane-wave PAW program VASP 6.6.1 (a patched build), with the tensors as in Szász, Hornos, Marsman and Gali (Phys. Rev. B 88, 075202). Each is under its method's name: the screened hybrid HSE06; DD-PBE0, an unscreened hybrid with a share of 1/ε∞ = 0.151 of exact exchange (with ε∞ from r²SCAN in our DFT code); the meta-GGA r²SCAN; or the GGA PBEsol. With less exact exchange a trapped carrier tends to spread further. The cell has 160 sites, on r²SCAN's lattice from our DFT code, with the Γ point alone, a cutoff of 405 eV and the PAW files C, F, Ga_d_GW and Si_GW. The starting structure and the spin came from an earlier search over sites, shapes and spins, in r²SCAN and HSE06 in our DFT code. HSE06 relaxed it at that spin, aiming at forces under 0.05 eV/Å. Each method was then made self-consistent at that one structure and spin, from HSE06's orbitals. To show the one k-point's error, which is probably smaller in the hybrids, PBEsol was also run on a 2×2×2 Monkhorst–Pack mesh. The contact term includes VASP's perturbative term for the core's polarisation at C and F, which VASP finds with a GGA's potential in every method. It leaves out the frozen core's polarisation at Ga and Si. The calculation is scalar-relativistic, with no spin–orbit coupling, and so has no g shift and no orbital term. It has no vibrations either. Nuclear spins, moments and abundances are from EasySpin's table, after Stone (IAEA INDC(NDS)-0658 and 0650).", "lab_check": "For nuclei other than transition-metal guests' own, the method passed its check against 73 measured couplings of 45 centres: HSE06's median error in a coupling's size was 7%, with 65 within 30%. DD-PBE0's was 7%, r²SCAN's 10% and PBEsol's 19%. HSE06's median error in 16 measured quadrupole couplings' sizes was 8%, and 58 of 71 centres had the point group of their source's model. Signs weren't checked, and many of the measured values were read from abstracts or from others' tables. Another 8 measured centres have no finished calculation.", "known_error": "In tests in HSE06 on a few centres, the largest coupling of the atom with the most spin changed by up to 7% in a cell twice as large (5 centres, in SiC, AlN, Si₃N₄ and HfO₂), by up to 3% with a higher cutoff and finer grids (9 centres), and by under 1% when relaxed further (10). In the first two of those tests, weaker couplings changed by up to 11% and 6%. All of those were at the Γ point. For five more centres in smaller cells of InGaZnO₄, In₂O₃ and ZnO, three of them at a mean-value point, the higher cutoff and finer grids changed none by over 4%. In narrower gaps the spin reaches further, and the errors are larger: for Se⁺ in Si, in PBEsol, 512 sites on a mesh changed the nearest Si's coupling by about 20%, and a weaker one by over a factor of two. Each PAW file was tested on a few small radicals or free ions, against all-electron X2C in PySCF in the same functional, with the coupling's operator by our own code. Each isotope below has VASP's error in a for the worst test with s-like spin, and for the worst with pure p or d spin, whose a comes from polarisation alone, where there was such a test. Those errors are percentages of the all-electron HSE06 value, and a positive one lies on the side away from zero. With p or d spin, much of r²SCAN's and PBEsol's difference from HSE06 in a is this error in the core's treatment, so b and the atoms' spins compare the functionals more fairly. The field gradients weren't tested in that way. Quadrupole couplings of B, Zn, Ga, Ge and In may be somewhat off. Searching 61 defects again, with three times the random moves, found a lower state at 7 of their 183 stable charges (4%).", "definitions": "Couplings are for H = S·A·I, with the state's whole spin S, and include the sign of the isotope's magnetic moment. The isotropic part a is the contact term. The axial part b is half of the dipolar principal value of largest size, so an axial tensor has a + 2b along its axis and a − b across it. At g = 2, 28.0 MHz splits a line by 1 mT. Vzz is the electric field gradient's principal value of largest size, and η is |Vxx − Vyy|/|Vzz|. In the methods other than HSE06, b and Vzz are from the principal values whose axes lie nearest to HSE06's. An atom's spin is the net spin, in electrons, of all the space that is nearer to it than to any other atom, so a vacancy's is shared among its neighbours. The parts by angular momentum are those within its PAW sphere, which misses much of a diffuse orbital and can take in some of a neighbour's. Places are in Å from the defect's middle. They and the axes are in the Cartesian frame of the primitive cell below. A small v is a vacancy.", "notes": ["In the search this charge was never the lowest, at any Fermi level in the gap, so it would be seen only out of equilibrium, as after light or irradiation."], "structure_in_HSE06": {"in_words": "One Ga lies on a 4-fold site of Si, with 4 C at 1.93 to 2.51 Å and 1 F at 1.95 Å. One F lies between the sites, with 2 Si at 1.79 to 1.97 Å, 1 Ga at 1.95 Å and 3 C at 2.25 to 2.29 Å. Those two atoms are 1.95 Å apart.", "atoms_as_element_x_y_z_spin": ["Ga 0.17 0.93 -0.22 0.05", "F -0.17 -0.93 0.22 0.06", "Si -1.57 -1.93 -0.28 -0.01", "C -0.06 2.70 -0.98 0.04", "Si 1.47 -1.87 -0.30 0.00", "C 1.68 -0.12 -1.01 0.00", "C -0.03 0.84 1.77 0.01", "C -1.88 -0.23 -1.07 0.62", "C -1.65 -1.93 1.65 0.00", "C -0.04 -2.88 -0.98 0.00", "C 1.52 -1.90 1.63 0.00", "Si -1.57 -0.12 2.24 0.00"]}, "spin_on_all_atoms_by_element": {"HSE06": {"C": 0.85, "F": 0.06, "Ga": 0.04, "Si": 0.04}, "DD-PBE0": {"C": 0.84, "F": 0.06, "Ga": 0.04, "Si": 0.05}, "r²SCAN": {"C": 0.86, "F": 0.06, "Ga": 0.04, "Si": 0.04}, "PBEsol": {"C": 0.82, "F": 0.06, "Ga": 0.04, "Si": 0.07}, "PBEsol on the mesh": {"C": 0.82, "F": 0.06, "Ga": 0.05, "Si": 0.07}}, "isotopes": {"¹⁹F": {"I": "1/2", "γ/2π_MHz/T": 40.078, "natural_abundance_percent": 100.0, "tests_on_radicals": {"with s-like spin": {"all_electron_a_in_HSE06_MHz": 999, "VASP's_error_percent": {"HSE06": -1, "r²SCAN": 7, "PBEsol": 0}}, "with pure p spin": {"all_electron_a_in_HSE06_MHz": 153, "VASP's_error_percent": {"HSE06": 32, "r²SCAN": 205, "PBEsol": 59}}, "VASP's_error_in_b_in_HSE06_percent": 1}}, "⁶⁹Ga": {"I": "3/2", "γ/2π_MHz/T": 10.248, "Q_barn": 0.171, "natural_abundance_percent": 60.108, "tests_on_radicals": {"with s-like spin": {"all_electron_a_in_HSE06_MHz": 1783, "VASP's_error_percent": {"HSE06": -1, "r²SCAN": -3, "PBEsol": 0}}, "with pure p spin": {"all_electron_a_in_HSE06_MHz": -310, "VASP's_error_percent": {"HSE06": 22, "r²SCAN": 31, "PBEsol": 5}}, "VASP's_error_in_b_in_HSE06_percent": -2}}, "¹³C": {"I": "1/2", "γ/2π_MHz/T": 10.708, "natural_abundance_percent": 1.07, "tests_on_radicals": {"with s-like spin": {"all_electron_a_in_HSE06_MHz": 288, "VASP's_error_percent": {"HSE06": 1, "r²SCAN": 9, "PBEsol": 5}}, "with pure p spin": {"all_electron_a_in_HSE06_MHz": 83.2, "VASP's_error_percent": {"HSE06": 5, "r²SCAN": 40, "PBEsol": 19}}, "VASP's_error_in_b_in_HSE06_percent": 3}}, "²⁹Si": {"I": "1/2", "γ/2π_MHz/T": -8.465, "natural_abundance_percent": 4.6832, "tests_on_radicals": {"with s-like spin": {"all_electron_a_in_HSE06_MHz": -416, "VASP's_error_percent": {"HSE06": 1, "r²SCAN": -5, "PBEsol": 2}}, "with pure p spin": {"all_electron_a_in_HSE06_MHz": -145, "VASP's_error_percent": {"HSE06": 3, "r²SCAN": -15, "PBEsol": 8}}, "VASP's_error_in_b_in_HSE06_percent": -1}}}, "about_the_shells": "No symmetry was imposed on the runs. The approximate point group has those of the crystal's operations that keep the nearby atoms within 0.07 Å (0.2 Å in a flexible network, if its bonds match), and the main spins and their couplings within 15%, in HSE06 or on a mesh if one was run. Spins and tensors are averaged over it, since the supercell and its k-point often have less symmetry than the defect. Where they split like nuclei by more than that, the group found is too low. A shell is the nuclei of one element that lie about as far from the defect's middle and whose principal values match within about 5% of the largest, by symmetry or by chance. Its values are their mean, and its place, neighbours and axis are those of one of them. Only the defect's own atoms, those with the most spin and the most strongly coupled are given, and none that lies nearly as close to the defect's image in the next cell. The values are for one frozen structure, whose spin can be gathered on fewer atoms than ESR finds. A real centre that hops or tunnels between like distortions shows their average, and one on another of the host's sites may differ.", "approximate_point_group": "C1", "shells": [{"nucleus": "¹⁹F", "count": 1, "role": "the defect's own", "place_Å": "-0.17 -0.93 0.22", "from_the_nearest_atom_with_the_most_spin_Å": 2.25, "neighbours": "2 Si at 1.79 to 1.97 Å and 1 Ga at 1.95 Å", "spin_on_each_atom": {"HSE06": 0.057, "DD-PBE0": 0.057, "r²SCAN": 0.057, "PBEsol": 0.057, "PBEsol on the mesh": 0.059}, "spin_in_its_sphere_in_HSE06": {"s": 0.002, "p": 0.047}, "isotropic_a_MHz": {"HSE06": 193, "DD-PBE0": 173, "r²SCAN": 198, "PBEsol": 137, "PBEsol on the mesh": 136}, "core's_part_of_a_in_HSE06_MHz": -72.9, "axial_b_MHz": {"HSE06": 109, "DD-PBE0": 109, "r²SCAN": 110, "PBEsol": 106, "PBEsol on the mesh": 109}, "principal_values_in_HSE06_MHz": [410, 84.9, 84.4], "axis_of_b_in_HSE06": "-0.57 0.58 -0.58"}, {"nucleus": "⁶⁹Ga", "count": 1, "role": "the defect's own", "place_Å": "0.17 0.93 -0.22", "from_the_nearest_atom_with_the_most_spin_Å": 2.51, "neighbours": "3 C at 1.93 to 2.00 Å and 1 F at 1.95 Å", "spin_on_each_atom": {"HSE06": 0.045, "DD-PBE0": 0.045, "r²SCAN": 0.041, "PBEsol": 0.044, "PBEsol on the mesh": 0.046}, "spin_in_its_sphere_in_HSE06": {"s": -0.003, "p": 0.021, "d": 0.011}, "isotropic_a_MHz": {"HSE06": -72.5, "DD-PBE0": -64.5, "r²SCAN": -78.3, "PBEsol": -31.2, "PBEsol on the mesh": -31.0}, "axial_b_MHz": {"HSE06": 16.7, "DD-PBE0": 16.6, "r²SCAN": 16.5, "PBEsol": 16.0, "PBEsol on the mesh": 16.4}, "principal_values_in_HSE06_MHz": [-90.7, -87.7, -39.1], "axis_of_b_in_HSE06": "0.75 0.61 0.25", "quadrupole_coupling_eQVzz/h_MHz": {"HSE06": 87.2, "DD-PBE0": 85.4, "r²SCAN": 85.5, "PBEsol": 80.3, "PBEsol on the mesh": 80.6}, "η_in_HSE06": 0.06}, {"nucleus": "¹³C", "count": 1, "role": "the one with the most spin in HSE06", "place_Å": "-1.88 -0.23 -1.07", "neighbours": "3 Si at 1.83 to 1.89 Å", "spin_on_each_atom": {"HSE06": 0.621, "DD-PBE0": 0.594, "r²SCAN": 0.609, "PBEsol": 0.512, "PBEsol on the mesh": 0.525}, "spin_in_its_sphere_in_HSE06": {"s": 0.02, "p": 0.32}, "isotropic_a_MHz": {"HSE06": 61.2, "DD-PBE0": 54.8, "r²SCAN": 109, "PBEsol": 45.2, "PBEsol on the mesh": 46.7}, "core's_part_of_a_in_HSE06_MHz": -65.6, "axial_b_MHz": {"HSE06": 57.2, "DD-PBE0": 55.3, "r²SCAN": 57.9, "PBEsol": 47.3, "PBEsol on the mesh": 48.5}, "principal_values_in_HSE06_MHz": [176, 4.1, 4.03], "axis_of_b_in_HSE06": "0.86 0.30 0.41"}, {"nucleus": "¹³C", "count": 1, "place_Å": "-4.69 -0.12 -0.92", "from_the_nearest_atom_with_the_most_spin_Å": 2.82, "neighbours": "4 Si at 1.87 to 1.89 Å", "spin_on_each_atom": {"HSE06": 0.055, "DD-PBE0": 0.057, "r²SCAN": 0.057, "PBEsol": 0.061, "PBEsol on the mesh": 0.059}, "spin_in_its_sphere_in_HSE06": {"s": 0.004, "p": 0.031}, "isotropic_a_MHz": {"HSE06": 23.8, "DD-PBE0": 22.3, "r²SCAN": 27.0, "PBEsol": 19.3, "PBEsol on the mesh": 20.2}, "core's_part_of_a_in_HSE06_MHz": -6.02, "axial_b_MHz": {"HSE06": 5.93, "DD-PBE0": 6.12, "r²SCAN": 6.28, "PBEsol": 6.43, "PBEsol on the mesh": 6.2}, "principal_values_in_HSE06_MHz": [35.7, 18.1, 17.8], "axis_of_b_in_HSE06": "0.96 0.24 0.11"}, {"nucleus": "¹³C", "count": 1, "place_Å": "-3.14 -1.02 -3.46", "from_the_nearest_atom_with_the_most_spin_Å": 2.81, "neighbours": "4 Si at 1.88 to 1.89 Å", "spin_on_each_atom": {"HSE06": 0.052, "DD-PBE0": 0.054, "r²SCAN": 0.054, "PBEsol": 0.058, "PBEsol on the mesh": 0.059}, "spin_in_its_sphere_in_HSE06": {"s": 0.004, "p": 0.029}, "isotropic_a_MHz": {"HSE06": 22.2, "DD-PBE0": 20.7, "r²SCAN": 25.1, "PBEsol": 17.6, "PBEsol on the mesh": 18.1}, "core's_part_of_a_in_HSE06_MHz": -5.67, "axial_b_MHz": {"HSE06": 5.6, "DD-PBE0": 5.77, "r²SCAN": 5.9, "PBEsol": 6.0, "PBEsol on the mesh": 6.16}, "principal_values_in_HSE06_MHz": [33.4, 16.7, 16.5], "axis_of_b_in_HSE06": "0.65 0.42 0.63"}, {"nucleus": "²⁹Si", "count": 2, "place_Å": "-3.17 0.80 -0.28", "from_the_nearest_atom_with_the_most_spin_Å": 1.83, "neighbours": "4 C at 1.83 to 1.89 Å", "spin_on_each_atom": {"HSE06": 0.011, "DD-PBE0": 0.012, "r²SCAN": 0.008, "PBEsol": 0.015, "PBEsol on the mesh": 0.015}, "spin_in_its_sphere_in_HSE06": {"s": -0.003, "p": -0.007, "d": 0.013}, "isotropic_a_MHz": {"HSE06": 29.6, "DD-PBE0": 26.6, "r²SCAN": 28.8, "PBEsol": 20.0, "PBEsol on the mesh": 19.7}, "axial_b_MHz": {"HSE06": -0.98, "DD-PBE0": -0.95, "r²SCAN": -0.86, "PBEsol": -0.77, "PBEsol on the mesh": -0.77}, "principal_values_in_HSE06_MHz": [31.5, 29.6, 27.6]}, {"nucleus": "²⁹Si", "count": 1, "place_Å": "-1.57 -1.93 -0.28", "from_the_nearest_atom_with_the_most_spin_Å": 1.89, "neighbours": "1 F at 1.79 Å and 4 C at 1.89 to 1.94 Å", "spin_on_each_atom": {"HSE06": -0.007, "DD-PBE0": -0.006, "r²SCAN": -0.009, "PBEsol": -0.003, "PBEsol on the mesh": -0.003}, "spin_in_its_sphere_in_HSE06": {"s": -0.003, "p": -0.007, "d": 0.001}, "isotropic_a_MHz": {"HSE06": 22.8, "DD-PBE0": 20.9, "r²SCAN": 22.2, "PBEsol": 17.9, "PBEsol on the mesh": 18.5}, "axial_b_MHz": {"HSE06": 0.8, "DD-PBE0": 0.73, "r²SCAN": 0.97, "PBEsol": 0.67, "PBEsol on the mesh": 0.67}, "principal_values_in_HSE06_MHz": [24.4, 22.3, 21.6], "axis_of_b_in_HSE06": "-0.27 0.84 -0.47"}, {"nucleus": "¹³C", "count": 1, "place_Å": "-0.06 2.70 -0.98", "from_the_nearest_atom_with_the_most_spin_Å": 3.45, "neighbours": "3 Si at 1.85 to 1.87 Å and 1 Ga at 1.93 Å", "spin_on_each_atom": {"HSE06": 0.045, "DD-PBE0": 0.047, "r²SCAN": 0.048, "PBEsol": 0.052, "PBEsol on the mesh": 0.05}, "spin_in_its_sphere_in_HSE06": {"s": 0.002, "p": 0.026}, "isotropic_a_MHz": {"HSE06": 10.4, "DD-PBE0": 9.53, "r²SCAN": 12.8, "PBEsol": 8.44, "PBEsol on the mesh": 10.0}, "core's_part_of_a_in_HSE06_MHz": -5.34, "axial_b_MHz": {"HSE06": 4.99, "DD-PBE0": 5.2, "r²SCAN": 5.4, "PBEsol": 5.59, "PBEsol on the mesh": 5.21}, "principal_values_in_HSE06_MHz": [20.4, 5.48, 5.41], "axis_of_b_in_HSE06": "0.39 0.92 -0.07"}], "agreement_between_methods": {"about": "Each is against HSE06. The overlap is 1 − Σ|s − s′|/Σ(|s| + |s′|) over all atoms, and is 1 where their spins are the same. The counts and the mean are over the shells above that have a principal value of 5 MHz or more in HSE06, and the mean is of the changes' sizes, in the principal value whose axis lies nearest to that of HSE06's largest.", "DD-PBE0": {"overlap_of_the_atoms'_spins": 0.97, "shells_with_the_same_sign_of_a": "8 of 8", "same_strongest_shell": true, "mean_change_in_the_largest_principal_value_percent": 6}, "r²SCAN": {"overlap_of_the_atoms'_spins": 0.97, "shells_with_the_same_sign_of_a": "8 of 8", "same_strongest_shell": true, "mean_change_in_the_largest_principal_value_percent": 10}, "PBEsol": {"overlap_of_the_atoms'_spins": 0.89, "shells_with_the_same_sign_of_a": "8 of 8", "same_strongest_shell": true, "mean_change_in_the_largest_principal_value_percent": 20}}, "host_crystal": {"space_group": "P6_3mc", "primitive_cell_Å": ["3.0779 0.0000 0.0000", "-1.5390 2.6655 0.0000", "0.0000 0.0000 10.0772"], "supercell_matrix": [[0, 4, 0], [2, -1, -1], [-5, -2, 0]], "nearest_image_Å": 12.3}, "run_times": ["a rough start in PBEsol or PBEsol+U, an HSE06 relaxation, and the couplings in HSE06 and then in the three other methods, and in PBEsol on a mesh, in VASP (161 atoms): 3,983 s on 16 vCPUs (Intel Xeon)."]}